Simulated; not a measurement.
{"title": "The residual resistivity of ZrAl (CrB type) with a long-range order of 0.00", "composition, at.%": {"Zr": 50.0, "Al": 50.0}, "the perfect crystal": "ZrAl (CrB type), Cmcm (63)", "series": ["The residual resistivity of ZrAl (CrB type) as it loses its order", "The residual resistivity of aluminides with a long-range order of about 0"], "method": "The Kubo–Greenwood formula, summed by our own script on the levels and velocities of plane-wave PAW DFT in VASP 6.6.1, in r²SCAN, PBEsol and LDA, all on structures that PBEsol relaxed at 400 eV on 2×2×2 k-points. Each method has one self-consistent run on each cell, on 8 other inequivalent k-points, at 400 eV, with a Gaussian smearing of 0.1 eV and the PBE PAW datasets Al and Zr_sv. The runs have no spin, and no moments were tried. A periodic cell conducts perfectly by itself, so each one's conductivity, as a mean over directions, was summed with an added scattering rate η of 0.1 to 0.5 eV (a Lorentzian's half width), and fitted to 1/(ρ + aη) + cη. The result is the cells' mean ρ, and the extrapolation is our own. The atoms are at rest, so it leaves out phonons, as well as grain boundaries, surfaces, spin–orbit coupling and localisation beyond the cell.", "structures found by": "Three supercells of different shapes each had 96 Zr and 96 Al sites. In each, 48 random atoms of each element swapped places. The long-range order is 1 less the shares of each element's sites that hold the other, so that 0 is random. Each cell was shaken and relaxed on the learned potential PET-MAD, and PBEsol then relaxed its atoms and its cell. The disorder is frozen in, and wasn't annealed. We didn't calculate whether the crystal would hold so much, or would hold it in this form, so a real film may instead have other defects, clusters or a second phase.", "our tests": "We compared about 680 of our results with about 3 defects for each 100 sites, in PBEsol, with the dilute limit by another method and program, which they needn't match exactly. In hosts with ample carriers, about 530 defects with no spin gave a median of 0.99 times that limit, with four fifths between 0.78 and 1.22 times, and all between 0.3 and 2.5. Another 70 weak scatterers, whose limit is under 5 µΩ·cm, gave 0.8 to 2.3 times, and 34 that were run with spin 0.2 to 1.9. In semimetals and other hosts with few carriers, 46 gave 0.1 to 3.3 times. That leaves out the cases that we call unresolved and ten whose guests lay in another place, and no larger amount was compared. The functionals share these errors, so their spread is no bound on them.", "lab check": "This method narrowly passed its lab check on crystals. r²SCAN (or PBEsol, for three with moments) was off by a factor of 1.32 on average, where our limit for passing is 1.35, against the measured residual resistivities of 21 crystals with 2 to 26% of vacancies or solutes. It gave 0.6 to 1.3 times the measured value, but 3.5 times for one nitride whose perfect crystal is unstable. It put in the right order all ten pairs that differ only in amount, and whose measured values differ by over 20%. None had interstitials or exchanged atoms, and none was of NiAl, TiN, Ru, Mo, Rh or Ir.", "doubts": ["Some of these results are doubtful; see the notes after them."], "results": {"r²SCAN": {"the residual resistivity, in µΩ·cm": 188, "the same from each cell alone, µΩ·cm": [190, 183, 192], "the same from η of 0.2 to 0.6 eV, µΩ·cm": 186, "states at the Fermi level, per eV and atom": 0.67, "the perfect crystal's states there": 0.55, "energy over the perfect crystal, eV per atom": 0.223}, "PBEsol": {"the residual resistivity, in µΩ·cm": 175, "the same from each cell alone, µΩ·cm": [176, 170, 179], "the same from η of 0.2 to 0.6 eV, µΩ·cm": 173, "states at the Fermi level, per eV and atom": 0.74, "the perfect crystal's states there": 0.63, "energy over the perfect crystal, eV per atom": 0.191}, "LDA": {"the residual resistivity, in µΩ·cm": 172, "the same from each cell alone, µΩ·cm": [173, 167, 177], "the same from η of 0.2 to 0.6 eV, µΩ·cm": 171, "states at the Fermi level, per eV and atom": 0.75, "the perfect crystal's states there": 0.67, "energy over the perfect crystal, eV per atom": 0.185}}, "the methods' range, as % of their mean": 9, "each element's rough share of the states at the Fermi level within the atoms' spheres, in r²SCAN, %": {"Zr": 93, "Al": 7}, "the relaxed cells, in PBEsol": {"density, g/cm³": 5.09, "the perfect crystal's density, g/cm³": 5.11, "swelling over the perfect crystal with as many sites, % by volume (unsure by 0.5 points or more)": 0.5, "the largest principal strain of any cell against the perfect crystal, at equal volumes, % (unsure by up to 2 points)": 14.4, "rms move of the atoms from their sites, Å": 0.72, "shortest and typical distance from an atom of the first element to the nearest of the second, Å": {"Al–Al": [2.48, 2.66], "Al–Zr": [2.65, 2.83], "Zr–Zr": [2.69, 2.97]}}, "the first cell": {"vectors, Å": [[-5.713, 11.128, 9.429], [5.689, 11.032, -9.335], [-11.844, -0.028, -9.74]], "atoms, Å": [["Al", -7.75, 18.75, -8.57], ["Al", -12.64, 11.48, 2.97], ["Al", -13.86, 10.16, 1.25], ["Al", -5.92, 6.17, -11.11], ["Al", -11.45, 9.6, -2.04], ["Al", -5.57, 13.27, -13.13], ["Al", -6.59, 16.08, -12.89], ["Al", -9.96, 11.82, -1.48], ["Al", -4.29, 3.47, -6.52], ["Al", -10.28, 7.5, 1.04], ["Al", -8.23, 17.36, -5.94], ["Al", -9.49, 15.87, -8.33], ["Al", -2.8, 9.2, -10.67], ["Al", -8.41, 13.35, -3.3], ["Al", -3.5, 6.65, -10.07], ["Al", -9.6, 15.65, -4.16], ["Al", -9.11, 9.73, -7.24], ["Al", -2.88, 13.29, -12.75], ["Al", -7.05, 10.7, -8.43], ["Al", -6.92, 14.41, -1.0], ["Al", -7.61, 7.62, -3.58], ["Al", -7.24, 11.72, -1.28], ["Al", -6.76, 10.53, -3.56], ["Al", -7.52, 7.43, 0.96], ["Al", -6.81, 10.12, 0.93], ["Al", -5.8, 13.3, -8.45], ["Al", -5.37, 17.06, -5.93], ["Al", -0.19, 9.25, -10.69], ["Al", -0.06, 9.43, -6.34], ["Al", -5.86, 12.96, 1.13], ["Al", -5.26, 15.8, 1.09], ["Al", -11.45, 13.18, 1.0], ["Al", -5.78, 8.94, -1.71], ["Al", -5.78, 2.01, -3.68], ["Al", -6.89, 4.42, -3.24], ["Al", -0.04, 16.72, -5.15], ["Al", -4.81, 10.34, -12.83], ["Al", -4.66, 7.45, -7.78], ["Al", -4.6, 7.44, -3.81], ["Al", -3.98, 10.28, -3.64], ["Al", -4.06, 15.11, 3.21], ["Al", -4.43, 10.56, 1.95], ["Al", -10.23, 3.55, -10.58], ["Al", -4.29, 7.64, 6.07], ["Al", -16.24, 11.84, -1.33], ["Al", -3.17, 12.9, -7.77], ["Al", -2.54, 17.33, -5.83], ["Al", -2.89, 12.89, -3.27], ["Al", -3.15, 17.24, -0.9], ["Al", -2.37, 15.8, 1.26], ["Al", 1.41, 11.28, -11.62], ["Al", -4.73, 20.54, -3.94], ["Al", -3.44, 9.0, -5.89], ["Al", -3.01, 8.69, -1.6], ["Al", -2.63, 2.0, -3.56], ["Al", -2.95, 6.02, -1.86], ["Al", 2.75, 13.12, -8.44], ["Al", -3.48, 6.17, 2.62], ["Al", -3.42, 4.73, 0.5], ["Al", -1.77, 14.55, -10.03], ["Al", -6.86, 18.96, -3.47], ["Al", -0.93, 12.04, -10.63], ["Al", -1.64, 14.55, -6.03], ["Al", -1.66, 10.75, -8.48], ["Al", -1.02, 14.1, -1.4], ["Al", -1.34, 11.7, -0.37], ["Al", -1.46, 10.81, -2.77], ["Al", -2.25, 9.53, 0.81], ["Al", -12.79, 14.62, -1.23], ["Al", -12.68, 11.88, -1.33], ["Al", 0.7, 15.92, -2.89], ["Al", -6.48, 8.75, -15.84], ["Al", -11.03, 17.73, -5.49], ["Al", -11.97, 16.26, -7.32], ["Al", -5.7, 13.07, 6.2], ["Al", 0.14, 6.06, -1.57], ["Al", -1.29, 5.09, -3.78], ["Al", -12.0, 1.93, -8.78], ["Al", -11.82, 4.62, -8.73], ["Al", 1.51, 14.71, -6.06], ["Al", 1.27, 7.7, -8.22], ["Al", -10.17, 14.59, -10.69], ["Al", 1.68, 7.59, -3.4], ["Al", 0.7, 10.16, -3.9], ["Al", -10.27, 14.3, -6.28], ["Al", -10.51, 7.15, -8.83], ["Al", -10.82, 11.73, -6.33], ["Al", -11.0, 10.87, -8.82], ["Al", -8.94, 16.66, -13.98], ["Al", -10.53, 18.65, -8.41], ["Al", -3.73, 11.82, -15.09], ["Al", -7.74, 14.19, -16.03], ["Al", -1.69, 18.69, 1.28], ["Al", 3.91, 10.52, -7.94], ["Al", -7.47, 14.77, -10.63], ["Al", -8.58, 10.76, -13.2], ["Zr", -7.26, 3.07, -5.83], ["Zr", -5.64, 8.87, -10.4], ["Zr", -11.21, 13.1, -3.72], ["Zr", -12.44, 15.87, -3.89], ["Zr", -11.67, 6.74, -1.3], ["Zr", -9.81, 14.95, -1.39], ["Zr", -10.55, 7.55, -3.84], ["Zr", -9.52, 10.17, -4.25], ["Zr", -10.01, 11.86, 3.75], ["Zr", -11.14, 10.28, 0.73], ["Zr", -9.41, 20.07, -5.78], ["Zr", -8.83, 12.92, -8.7], ["Zr", -8.71, 1.79, -8.71], ["Zr", -9.12, 7.07, -6.13], ["Zr", -8.76, 4.77, -8.07], ["Zr", -8.7, 9.15, -1.12], ["Zr", -8.74, 6.08, -1.33], ["Zr", -9.45, 4.85, -4.27], ["Zr", -7.38, 14.54, -6.06], ["Zr", -7.52, 7.49, -8.5], ["Zr", -8.0, 11.94, -5.73], ["Zr", -7.01, 14.42, 3.47], ["Zr", -6.9, 11.57, 3.5], ["Zr", -1.44, 3.6, -1.29], ["Zr", -1.39, 18.41, -3.24], ["Zr", -1.65, 0.57, -1.19], ["Zr", -7.62, 10.22, 5.76], ["Zr", -6.3, 19.73, -6.16], ["Zr", -6.62, 16.2, -8.27], ["Zr", -5.62, 13.12, -3.29], ["Zr", -6.22, 17.52, -0.93], ["Zr", -6.88, 16.04, -3.43], ["Zr", 0.13, 6.33, -5.95], ["Zr", -6.47, 9.0, -5.99], ["Zr", -6.24, 5.95, -5.71], ["Zr", -5.72, 4.93, -8.58], ["Zr", -5.81, 6.18, -1.43], ["Zr", -5.91, 8.45, 3.39], ["Zr", -0.2, 13.2, -7.96], ["Zr", -6.02, 5.17, 1.44], ["Zr", -4.65, 14.73, -10.85], ["Zr", -9.55, 18.41, -3.32], ["Zr", -3.82, 11.92, -10.5], ["Zr", -4.33, 14.53, -5.43], ["Zr", -5.06, 11.7, -5.89], ["Zr", -4.35, 10.24, -8.2], ["Zr", -3.95, 14.58, -1.15], ["Zr", -4.33, 11.3, -0.94], ["Zr", -4.65, 7.98, 0.71], ["Zr", -4.13, 12.44, 4.0], ["Zr", -4.37, 10.41, 5.92], ["Zr", -8.84, 9.26, 2.88], ["Zr", -3.54, 15.73, -8.1], ["Zr", -3.07, 20.0, -1.07], ["Zr", -2.17, 15.62, -3.37], ["Zr", 2.65, 9.03, -5.83], ["Zr", -3.13, 13.13, 1.26], ["Zr", -14.18, 17.38, -5.79], ["Zr", -4.55, 3.02, -1.34], ["Zr", -4.29, 17.8, -3.42], ["Zr", -8.64, 12.5, 1.08], ["Zr", -3.03, 6.08, -5.87], ["Zr", -8.15, 15.91, 1.08], ["Zr", -4.15, 4.41, -3.84], ["Zr", -2.85, 8.68, 3.56], ["Zr", -1.79, 10.66, -13.1], ["Zr", -1.72, 7.97, -8.04], ["Zr", -1.9, 11.45, -5.64], ["Zr", -1.47, 8.13, -3.99], ["Zr", -13.32, 14.06, -5.94], ["Zr", -1.61, 6.9, 0.52], ["Zr", -1.63, 11.4, 2.7], ["Zr", -13.3, 7.92, -3.66], ["Zr", -12.92, 10.73, -4.3], ["Zr", -0.01, 20.04, -0.91], ["Zr", -0.03, 13.3, -3.99], ["Zr", -0.27, 16.85, -0.44], ["Zr", -11.82, 13.72, -8.58], ["Zr", 0.0, 8.99, -1.12], ["Zr", -11.79, 8.9, -6.81], ["Zr", -12.22, 5.99, -6.34], ["Zr", 1.95, 11.94, -5.85], ["Zr", 1.14, 10.73, -8.67], ["Zr", -10.57, 11.89, -11.37], ["Zr", -14.46, 9.53, -1.39], ["Zr", -8.6, 13.84, -13.2], ["Zr", -9.05, 17.25, -10.87], ["Zr", -10.66, 3.22, -6.44], ["Zr", -10.82, 21.6, -8.18], ["Zr", -8.94, 9.48, -10.42], ["Zr", -14.46, 13.17, -3.14], ["Zr", -8.74, 6.08, -11.05], ["Zr", 1.46, 4.56, -3.59], ["Zr", -6.67, 11.52, -15.16], ["Zr", -7.03, 8.21, -13.03], ["Zr", -6.85, 11.75, -11.1]]}, "notes_on_the_results": {"doubts": ["In the relaxation up to 63% of a cell's atoms on sites moved by over 0.6 Å, so the lattice has partly rebuilt itself, and the name says only how it began.", "A cell changed its shape by 14%, which a film's surroundings might not allow."]}, "run_times": ["relaxations with the learned potential PET-MAD, and not DFT, 4 runs (192 atoms): 34 to 168 s each on 4 vCPUs (AMD EPYC, Intel Xeon).", "PBEsol relaxation, in VASP, 7 runs (192 atoms): 2,532 to 13,885 s each on 32 vCPUs (AMD EPYC, Intel Xeon).", "r²SCAN single point with optical matrix elements, in VASP, 6 runs (192 atoms): 3,716 to 5,322 s each on 32 vCPUs (AMD EPYC, Intel Xeon).", "PBEsol single point with optical matrix elements, in VASP, 6 runs (192 atoms): 1,561 to 3,256 s each on 32 vCPUs (AMD EPYC).", "LDA single point with optical matrix elements, in VASP, 6 runs (192 atoms): 1,874 to 3,141 s each on 32 vCPUs (AMD EPYC, Intel Xeon)."]}